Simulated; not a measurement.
{"formula": "NaTl2Rh3O8", "space_group": "R3m", "property": "plasma frequency and Fermi velocity", "method": {"name": "r²SCAN", "program": "The DFT code and BoltzTraP2 26.3.1", "known_error": "In our tests on 28 metals, its plasma frequencies missed the measured ones by 13% in the median and were mostly too high, most of all in the magnets Fe and FeSn, at 1.7 and 2.6 times the measured."}, "notes": ["BoltzTraP2 interpolated the bands from 344 irreducible k-points. The sums over the Fermi surface are at 300 K, without spin–orbit coupling. The plasma frequency is Drude's, unscreened. All electrons are taken to have one mean free path λ, which isn't calculated. Correlations that make electrons heavier are left out."], "caution": "Some of these results are doubtful; see the notes after them.", "values": {"plasma_frequency_eV": 0.37, "rms_fermi_velocity_1e5_m_per_s": 1.21, "resistivity_times_mean_free_path_1e-16_ohm_m2": 496, "lowest_plasma_frequency_eV": 0.33, "highest_plasma_frequency_eV": 0.44, "resistivity_times_mean_free_path_along_best_axis_1e-16_ohm_m2": 372, "resistivity_times_mean_free_path_along_worst_axis_1e-16_ohm_m2": 595}, "structure": {"cell": {"a": 6.234, "c": 16.488}, "sites": [["Na", "3a", 0, 0, 0], ["Tl", "3a", 0, 0, 0.2517], ["Tl", "3a", 0, 0, 0.6282], ["Rh", "9b", 0.1697, 0.8303, 0.4587], ["O", "3a", 0, 0, 0.3989], ["O", "3a", 0, 0, 0.8547], ["O", "9b", 0.1495, 0.8505, 0.7272], ["O", "9b", 0.1866, 0.8134, 0.1927]], "relaxed_in": "r²SCAN", "starting_structure": "a calculated one from the Alexandria database"}, "ground_state": {"method": "r²SCAN", "program": "dft", "energy_above_hull_meV_per_atom": 44, "magnetic_order": "none"}, "notes_on_the_results": {"notes": ["The plasma frequency is 0.33 eV in the ab plane and 0.44 along c, with a root mean square of 0.37. On their own k-mesh, these sums have 0.048 states per eV and atom at the Fermi level.", "The resistivity times λ is 595 × 10⁻¹⁶ Ω m² in the ab plane and 372 along c, with a harmonic mean of 496.", "In this method it has few carriers, whose number rests on a slight overlap of the bands, so these figures are only rough.", "The remaining notes are on the crystal's structure and ground state.", "The ground state's bands, in r²SCAN, touch or overlap only slightly, and that functional can close a real gap.", "Spin–orbit coupling takes the ground state's density of states at the Fermi level from 0.09 to 0.06 per eV per atom."]}, "run_times": {"this_property": ["r²SCAN single point with band energies, 5 runs (14 atoms, 320 k-points): from 11 s (bands at 49 k-points) to 54 s (bands at 320 k-points) on 16 vCPUs (Intel Xeon), summing to 2.8 min.", "BoltzTraP2, band interpolation and Boltzmann transport, 3 runs (14 atoms, 4 bands): from 3 s (146 irreducible k-points) to 5 s (344 irreducible k-points) on 4 vCPUs (AMD EPYC), summing to 12 s.", "Together these used 45 vCPU-minutes."]}}